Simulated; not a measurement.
{"formula": "La2Pd3P4", "space_group": "P-4m2", "property": "Bader charges", "method": {"name": "r²SCAN, with Bader's analysis of the density", "program": "our DFT code", "known_error": "In our tests on over 100 crystals, our DFT code's and VASP's mean charges of an element differed by 0.01 e in the median, and by about 0.3 e at most, in perchlorates, where our DFT code's match a calculation with all the electrons."}, "notes": ["Sites are numbered by element in the order of the structure's list, and are given only where an element's atoms differ by 0.05 e or more.", "A Bader charge is not an oxidation state: in a salt it's usually smaller, and in an alloy it also counts how the atoms share the space.", "Our own script averages the atoms' charges, and gives any maximum of the density on a bond between two like atoms of a non-metal or metalloid to those atoms.", "Electrons between the atoms, as in an electride, count as an atom's unless the density has a maximum there."], "values": {"mean_charges_e": {"La": 1.65, "Pd": -0.29, "P": -0.6}, "charges_of_unlike_sites_e": {"Pd1": -0.26, "Pd2": -0.24, "Pd3": -0.38, "P1": -0.73, "P2": -0.48}, "mean_basin_volumes_Å3": {"La": 20.5, "Pd": 17.6, "P": 19.2}}, "structure": {"cell": {"a": 4.194, "c": 9.705}, "sites": [["La", "2g", 0, 0.5, 0.2657], ["Pd", "1a", 0, 0, 0], ["Pd", "1b", 0.5, 0.5, 0], ["Pd", "1c", 0.5, 0.5, 0.5], ["P", "2g", 0, 0.5, 0.635], ["P", "2g", 0, 0.5, 0.8645]], "relaxed_in": "r²SCAN", "starting_structure": "a calculated one, made by putting other elements into a structure from the Materials Project or the Crystallography Open Database and relaxing it with the learned potential PET-OMat"}, "ground_state": {"method": "r²SCAN", "program": "our DFT code", "energy_above_hull_meV_per_atom": 9, "magnetic_order": "none"}, "run_times": {"this_property": ["Our DFT code, r²SCAN single point with Bader charges (9 atoms, 576 k-points): 38 s on 4 vCPUs (AMD EPYC)."]}}